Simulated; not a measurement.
{"formula": "CuCdPdO4", "space_group": "Imma", "property": "orbital make-up of the electronic states", "method": {"name": "r²SCAN+U (U = 3 eV on Cu), with Löwdin's projections of the states", "program": "our DFT code", "known_error": "In our tests on eleven compounds of Cr to Ni, VASP's U, which acts on other orbitals than our DFT code's, gave the d states 1 to 9 points more of the valence edge, in one made the lowest empty state another band's, and moved the d states' centre up by up to 0.4 eV and the anion's p down by up to 0.6 in the five where those were compared, while another choice of orbitals often changes a share by 10 to 60% of itself."}, "notes": ["Our DFT code projects the states on free atoms' orbitals, made orthogonal by Löwdin's method, and our own script averages over energy, so counts and shares are approximate.", "A shell's centre is the mean energy of the middle 80% of its filled states, over all its element's atoms, and its marks are the means around their 10% and 90% points. Its count includes its share of the bonds, so a formally empty shell has one too.", "What a shell has below the lowest energy that is counted, as in the 2s bands of N, O and F, is left out, so its count can be short.", "In our tests against measurement (in arXiv:1505.05245 and arXiv:2007.11150), r²SCAN put the d states of Zn and Cd 1.6 to 3.2 eV too high.", "Energies are from the valence-band top, and states are counted down to −12 eV, or −17 for Cd 4d. A shell may have gaps between its marks, so its centre is a mean and needn't be a level. Weight in a distant band can pull a mark far out, and the centre too.", "The U lowers the filled states of the shell that it acts on and raises the empty ones, so these figures depend on its size.", "The shares of the highest filled and the lowest empty state are means over any states that are degenerate with them. Those within 0.3 eV can differ, since a flatter band nearby can outweigh that state.", "The rest of the states lies in shells that aren't named, such as most elements' outer s, or in no orbital, as between the atoms. Most metals' empty p shells aren't projected on, so their neighbours' counts and shares take in part of that weight.", "The remaining notes are on the crystal's structure and ground state.", "In our tests on ten oxides and oxychlorides of divalent Cu, the gap in r²SCAN with a U missed measured ones by 0.4 eV on average, and was from 1.0 too narrow to 0.4 too wide.", "r²SCAN+U can choose the wrong magnetic order, or give one to a crystal that really has none.", "Where Cu is beyond divalent, the gap and the moments can be false: r²SCAN with a U gave both to LaCuO₃, whose films are paramagnetic metals (Wang et al., arXiv:2504.07369, 2025)."], "caution": "The crystal's structure or ground state is in some doubt; see the notes after the results.", "values": {"filled_shells": {"Cu 3d": {"electrons_per_atom": 9.2, "centre_eV": -3.36, "lower_mark_eV": -5.6, "upper_mark_eV": -1.4}, "Cd 4d": {"electrons_per_atom": 9.9, "centre_eV": -7.25, "lower_mark_eV": -7.7, "upper_mark_eV": -5.0}, "Pd 4d": {"electrons_per_atom": 7.9, "centre_eV": -3.9, "lower_mark_eV": -6.4, "upper_mark_eV": -1.1}, "O 2p": {"electrons_per_atom": 5.0, "centre_eV": -3.31, "lower_mark_eV": -6.5, "upper_mark_eV": -0.8}}, "shares_within_0.3_eV_of_the_valence_band_top_percent": {"O 2p": 67, "Cu 3d": 18, "Pd 4d": 10, "Cd 4d": 2, "the rest": 3}, "shares_within_0.3_eV_of_the_conduction_band_bottom_percent": {"Pd 4d": 44, "O 2p": 29, "Cu 3d": 1, "the rest": 25}, "shares_of_the_highest_filled_state_percent": {"O 2p": 69, "Cu 3d": 15, "Pd 4d": 11, "Cd 4d": 1, "the rest": 3}, "shares_of_the_lowest_empty_state_percent": {"Pd 4d": 46, "O 2p": 24, "the rest": 29}}, "structure": {"cell": {"a": 5.793, "b": 6.117, "c": 9.525}, "sites": [["Cu", "4c", 0.25, 0.25, 0.25], ["Cd", "4e", 0, 0.25, 0.6584], ["Pd", "4a", 0, 0, 0], ["O", "8h", 0, 0.0377, 0.2099], ["O", "8i", 0.2242, 0.25, 0.9962]], "relaxed_in": "r²SCAN+U (U = 3 eV on Cu)", "starting_structure": "a calculated one from the Alexandria database"}, "ground_state": {"method": "r²SCAN+U", "program": "our DFT code", "energy_above_hull_meV_per_atom": 14, "magnetic_order": "antiferromagnetic"}, "notes_on_the_results": {"notes": ["The remaining notes are on the crystal's structure and ground state.", "The electrons with a U may settle in several states, and this is the lowest that a search found in this cell."]}, "run_times": {"this_property": ["Our DFT code, r²SCAN+U single point with density of states (28 atoms, 100 k-points, 567-point k-mesh for the density of states, spin-polarised): 5.4 min on 16 vCPUs (Intel Xeon)."]}}